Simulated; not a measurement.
{"formula": "Fe2O(CO3)2", "space_group": "C2/c", "property": "band gap", "method": {"name": "HSE06, without phonons or spin–orbit coupling", "program": "dft", "known_error": "In our tests on 44 magnetic insulators of 3d metals, HSE06 missed the measured gap, mostly an edge of absorption, by 0.7 eV on average, and was usually too wide."}, "notes": ["HSE06's band edges were sought on its k-mesh, at points where the ground state's bands lie at or near their edges, and where its own levels pointed to a narrower gap. So a place that symmetry doesn't fix is usually taken from those bands, and is only rough.", "Excitations within a partly filled d shell can absorb light far below this gap.", "Coordinates of k are in the reciprocal axes of the conventional cell.", "The remaining notes are on the crystal's structure and ground state.", "r²SCAN+U+rVV10 can choose the wrong magnetic order, or give one to a crystal that really has none."], "caution": "The crystal's structure or ground state is in some doubt; see the notes after the results.", "structure": {"cell": {"a": 4.856, "b": 8.625, "c": 12.906, "beta": 92.19}, "sites": [["Fe", "8f", -0.0499, 0.0861, 0.1179], ["C", "8f", 0.0664, 0.2387, 0.9052], ["O", "4e", 0, 0.0315, 0.25], ["O", "8f", 0.0607, 0.1175, 0.5592], ["O", "8f", 0.0593, 0.365, 0.6124], ["O", "8f", 0.1759, 0.2731, 0.1093]], "relaxed_in": "r²SCAN+U+rVV10 (U = 2.5 eV on Fe)", "starting_structure": "a calculated one from the Materials Project"}, "values": {"band_gap_eV": 4.04, "gap_type": "indirect", "valence_top_at": "near k = (0.21, 0, 0.02)", "conduction_bottom_at": "near k = (0.4, 0.67, 0)", "least_direct_gap_eV": 4.11, "least_direct_gap_at": "near k = (0.4, 0, 0)", "sizes_of_the_largest_moments_within_atomic_spheres_μB": {"Fe": 3.73}}, "ground_state": {"method": "r²SCAN+U+rVV10", "program": "dft", "energy_above_hull_meV_per_atom": 85, "band_gap_eV": 2.92, "magnetic_order": "antiferromagnetic"}, "notes_on_the_results": {"notes": ["The remaining notes are on the crystal's structure and ground state.", "The crystal's relaxation moved far from the starting structure.", "The crystal's strongest bonds, judged by their lengths, formed layers before its relaxation, and now form a three-dimensional network.", "A non-collinear magnetic order, of which none was calculated, is likely to be lower."]}, "run_times": {"this_property": ["HSE06 single point with band energies (22 atoms, 30 k-points, bands at 5 k-points, spin-polarised): 61 s on 16 vCPUs (Intel Xeon)."]}}